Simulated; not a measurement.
{"molecule": "NiFCl", "what": "How chlorofluoronickel ionises, takes up an electron and breaks into ions, in the gas", "formula": "ClFNi", "about": "Each species is calculated as one molecule in vacuum, in its lowest form found. Molecules are chosen to fill series, and some have never been made.", "series": ["The ions of MFCl, in the gas", "The ions of NiClX, in the gas", "The ions of NiFX, in the gas", "The ions of NiF₂₋ₙClₙ, in the gas", "Ions by the loss of F from MFCl, in the gas", "Ions by the loss of X from NiClX, in the gas", "Ions by the loss of F from NiFX, in the gas", "Ions by the loss of Cl from MFCl, in the gas", "Ions by the loss of Cl from NiClX, in the gas", "Ions by the loss of X from NiFX, in the gas"], "method": {"program": "PySCF 2.15.1, with density fitting. Our own code converges most of its orbitals, by direct minimisation, moves the atoms, and does some of its sums in a faster order.", "structures": "Relaxed in ωB97X-D3(BJ) and def2-TZVP (def2-SVP on C and H past 12 atoms), with core potentials beyond Kr, and with diffuse s and p functions for an anion. Differences of its forces gave the harmonic vibrations. Hirshfeld's charges and spins rest on spherical, spin-restricted Hartree–Fock atoms in their ground configurations, with fractional fillings.", "search": "A neutral's shapes, conformers and spins were searched with the learned potential OrbMol-v2, and then with DFT. Each ion was relaxed in its likely spins, first in def2-SVP, from the neutral's structure, from forms that the potential proposed and, with up to 8 atoms, from stretched and bent ones. It's the lowest form that any start reached, even if its bonds changed. Other isomers weren't searched for, and may lie lower.", "energies": "Differences of single points on those structures, with all electrons and scalar relativity (X2C), in x2c-TZVPPall with diffuse s, p and d functions (on H, x2c-TZVPall with a diffuse s). Each electronic state is the lowest found in ωB97X-D3(BJ), and the other methods start from it. Open shells are unrestricted, and so is a singlet where that was found to lower it. The main method is ωB97M-V, whose VV10 term is added after convergence, and B2GP-PLYP is a double hybrid. Each species has the spin that is lowest in ωB97M-V, unless all three other functionals put another lower. PBE0, and r²SCAN more so, tend to spread a hole or an extra electron too widely, which makes such ions too stable. An anion counts only if it holds its electron, in ωB97M-V and at its own structure, since the energy of one that doesn't depends on the basis.", "CCSD(T)": "On BHandHLYP's determinant of the same state, in x2c-QZVPPall with diffuse s to f functions (on H, x2c-TZVPPall with diffuse s and p). The empty orbitals are cut to the natural ones with fillings over about 10⁻⁴, and MP2 adds the rest. The valence is correlated, with the outer core of groups 1 to 12 and the filled d shell of groups 13 and 14. It isn't extrapolated to a complete basis.", "shared_terms": "Every method's value includes the same spin–orbit shift, from two-component X2C with Boettger's screening, in a split-valence basis, with 30% exact and 70% non-collinear Slater exchange, whose spin part is scaled where a transition metal's spin would otherwise change. In tests that scaling itself lowered a state by up to 0.14 eV (2% of an ionisation energy), and which states had it isn't recorded. The shift can also miss much of a degenerate level's lowering, which matters most in small radicals of heavy metals. Adiabatic values and thresholds are for 0 K, with the same unscaled zero-point energies. Vertical ones have none. An affinity is positive where the anion lies below the neutral.", "neutrals_whose_search_was_refined_in_PBE0-D3(BJ)_in_dft": ["NiCl", "NiF"]}, "checks_against_measurements": ["On 24 measured vertical ionisation energies of transition metals' compounds (d⁰ and d¹⁰ halides and oxides, metallocenes and two carbonyls), ωB97M-V is off by a mean of 0.22 eV (2.3%), which passes the limit of 5% that was set beforehand, as do its trends. It had no case like this one, so this counts as unchecked.", "On 23 measured adiabatic ionisation energies of transition metals' compounds (small oxides, carbonyls, Cp compounds and three monofluorides), ωB97M-V is off by a mean of 0.22 eV (2.9%), which passes the limit of 5% that was set beforehand, as do its trends. It had no case like this one, so this counts as unchecked.", "On 36 measured adiabatic electron affinities of transition metals' compounds (mostly oxides and carbonyls, with only two halides), ωB97M-V is off by a mean of 0.20 eV (9.8%), which passes the limit of 12% that was set beforehand, as do its trends. It had no case like this one, so this counts as unchecked.", "On 14 measured vertical detachment energies (two thirds of them of metal halides' closed-shell anions), ωB97M-V is off by a mean of 0.13 eV (2.7%), but that is too few to judge. It gave no value for 1 more. Its mean signed error is -2.0%, and its largest is 0.22 eV. Its differences between related molecules are 17% off, and 5 of the 5 that are clearly not zero have the right sign. The other methods' mean errors are PBE0-D3(BJ) 11.1% on 14, r²SCAN-D4 15.0% on 14, B2GP-PLYP-D3(BJ) 5.4% on 14, CCSD(T) 1.2% on 14.", "On 16 measured thresholds of dissociative ionisation (of halomethanes, three hydrides and three carbonyls), ωB97M-V is off by a mean of 0.25 eV (2.1%), which passes the limit of 3% that was set beforehand, as do its trends. It had no case like this one, so this counts as unchecked.", "Vertical affinities and the other thresholds have no check of their own."], "check_of_the_search": "120 of these molecules, of up to 25 atoms, were drawn at random and calculated again from other starts, with twice the search. Of 63 main-group ones, 59 kept their ionisation energies and adiabatic affinity within 0.05 eV (about 0.5% of an ionisation energy), and in 1 a value changed by over 0.2 eV or only one search found the ion. Of 57 with a transition metal, 54 kept their ionisation energies and adiabatic affinity within 0.05 eV (about 0.5% of an ionisation energy), and in none a value changed by over 0.2 eV or only one search found the ion.", "check_in_a_second_code": "Psi4 1.11 repeated ωB97M-V's single points for 56 small molecules drawn at random, from its own first guess and with no search for the electronic state. Of 99 adiabatic ionisation energies and affinities, 88 agree within 0.02 eV (about 0.2% of an ionisation energy, or 1% of an affinity), and 9 differ by over 0.1 eV. In 8 of those Psi4's total energies are the higher, as they would be if it stopped in a higher state. The median difference is 0.3 meV. ", "doubts": ["Some of these results are doubtful; see the notes after them."], "ionisation": {"vertical_ionisation_energy": {"eV": {"ωB97M-V": 11.77, "PBE0-D3(BJ)": 11.51, "r²SCAN-D4": 11.22, "B2GP-PLYP-D3(BJ)": 11.88, "CCSD(T)": 11.83}, "agreement": "They agree on its sign, and span 0.66 eV (6% of ωB97M-V's).", "of_which_eV": {"spin–orbit": 0.01}}, "adiabatic_ionisation_energy": {"eV": {"ωB97M-V": 11.69, "PBE0-D3(BJ)": 11.47, "r²SCAN-D4": 11.24, "B2GP-PLYP-D3(BJ)": 11.75, "CCSD(T)": 11.74}, "agreement": "They agree on its sign, and span 0.51 eV (4% of ωB97M-V's).", "of_which_eV": {"zero-point": -0.01, "spin–orbit": 0.0}}, "the_ion's_relaxation_from_the_neutral's_structure_in_ωB97M-V_eV": -0.07, "the_orbital_that_is_emptied_in_ωB97M-V": {"percent_on": {"Ni 3d": 74, "Ni 4s": 12, "F 2p": 7, "Cl 3p": 6}, "rms_radius_Å": 1.0, "without_that_electron_it_is_a": "quartet"}}, "attachment": {"vertical_electron_affinity": {"eV": {"ωB97M-V": 2.49, "PBE0-D3(BJ)": 2.43, "r²SCAN-D4": 2.35, "B2GP-PLYP-D3(BJ)": 2.97, "CCSD(T)": 2.64}, "agreement": "They agree on its sign, and span 0.62 eV (25% of ωB97M-V's).", "of_which_eV": {"spin–orbit": 0.04}}, "adiabatic_electron_affinity": {"eV": {"ωB97M-V": 2.59, "PBE0-D3(BJ)": 2.49, "r²SCAN-D4": 2.36, "B2GP-PLYP-D3(BJ)": 3.05, "CCSD(T)": 2.68}, "agreement": "They agree on its sign, and span 0.69 eV (27% of ωB97M-V's).", "of_which_eV": {"zero-point": 0.01, "spin–orbit": 0.04}}, "anion's_vertical_detachment_energy": {"eV": {"ωB97M-V": 2.75, "PBE0-D3(BJ)": 2.68, "r²SCAN-D4": 2.57, "B2GP-PLYP-D3(BJ)": 3.2, "CCSD(T)": 2.95}, "agreement": "They agree on its sign, and span 0.63 eV (23% of ωB97M-V's).", "of_which_eV": {"spin–orbit": 0.03}}, "the_ion's_relaxation_from_the_neutral's_structure_in_ωB97M-V_eV": -0.09, "the_extra_electron's_orbital_in_the_relaxed_anion_in_ωB97M-V": {"percent_on": {"Ni 3d": 89, "Cl 3p": 6, "F 2p": 5}, "rms_radius_Å": 1.0, "without_that_electron_it_is_a": "triplet"}}, "breaking": {"a_threshold_is": "The least energy that an electron has to bring, for two parts at rest in their lowest forms. An ion can appear later than that, since no barrier or rate of breaking is calculated, and attachment happens only at the molecule's resonances, which aren't calculated either. A negative threshold means that the step gives out energy. To break a bond into neutrals or an ion pair, an electron usually has to excite the molecule first, which can take several eV more than the energy given. Only the breaks that are listed were calculated, and another, such as one within a ligand or the loss of H2 or HX, may need less.", "breaks": [{"parts": [{"species": "NiCl", "name": "nickel monochloride", "spins": {"NiCl": "doublet", "NiCl⁺": "triplet", "NiCl⁻": "triplet"}, "in_ωB97M-V_eV": {"adiabatic ionisation energy": 9.22, "adiabatic electron affinity": 1.34}}, {"species": "F", "name": "fluorine atom", "spins": {"F": "doublet", "F⁺": "triplet", "F⁻": "singlet"}, "in_ωB97M-V_eV": {"adiabatic ionisation energy": 17.43, "adiabatic electron affinity": 3.34}}], "thresholds": [{"bond dissociation energy at 0 K": "NiFCl → NiCl + F", "eV": {"ωB97M-V": 4.62, "PBE0-D3(BJ)": 4.68, "r²SCAN-D4": 5.11, "B2GP-PLYP-D3(BJ)": 5.23, "CCSD(T)": 4.88}, "agreement": "They agree on its sign, and span 0.61 eV (13% of ωB97M-V's).", "of_which_eV": {"zero-point": -0.06, "spin–orbit": -0.03}}, {"dissociative ionisation": "e⁻ + NiFCl → NiCl⁺ + F + 2 e⁻", "eV": {"ωB97M-V": 13.83, "PBE0-D3(BJ)": 13.73, "r²SCAN-D4": 13.92, "B2GP-PLYP-D3(BJ)": 13.93, "CCSD(T)": 14.05}, "agreement": "They agree on its sign, and span 0.32 eV (2% of ωB97M-V's).", "of_which_eV": {"zero-point": -0.05, "spin–orbit": 0.0}, "dissociation_energy_of_NiFCl⁺_into_these_in_ωB97M-V_eV": 2.14}, {"dissociative ionisation": "e⁻ + NiFCl → NiCl + F⁺ + 2 e⁻", "eV": {"ωB97M-V": 22.05, "PBE0-D3(BJ)": 22.11, "r²SCAN-D4": 22.63, "B2GP-PLYP-D3(BJ)": 22.6, "CCSD(T)": 22.21}, "agreement": "They agree on its sign, and span 0.58 eV (3% of ωB97M-V's).", "of_which_eV": {"zero-point": -0.06, "spin–orbit": -0.03}, "dissociation_energy_of_NiFCl⁺_into_these_in_ωB97M-V_eV": 10.35}, {"dissociative attachment": "e⁻ + NiFCl → NiCl⁻ + F", "eV": {"ωB97M-V": 3.27, "PBE0-D3(BJ)": 3.24, "r²SCAN-D4": 3.47, "B2GP-PLYP-D3(BJ)": 3.55, "CCSD(T)": 3.48}, "agreement": "They agree on its sign, and span 0.31 eV (9% of ωB97M-V's).", "of_which_eV": {"zero-point": -0.06, "spin–orbit": -0.01}, "dissociation_energy_of_NiFCl⁻_into_these_in_ωB97M-V_eV": 5.86}, {"dissociative attachment": "e⁻ + NiFCl → NiCl + F⁻", "eV": {"ωB97M-V": 1.28, "PBE0-D3(BJ)": 1.46, "r²SCAN-D4": 1.82, "B2GP-PLYP-D3(BJ)": 1.87, "CCSD(T)": 1.54}, "agreement": "They agree on its sign, and span 0.59 eV (46% of ωB97M-V's).", "of_which_eV": {"zero-point": -0.06, "spin–orbit": -0.03}, "dissociation_energy_of_NiFCl⁻_into_these_in_ωB97M-V_eV": 3.87}, {"ion pair": "e⁻ + NiFCl → NiCl⁺ + F⁻ + e⁻", "eV": {"ωB97M-V": 10.5, "PBE0-D3(BJ)": 10.51, "r²SCAN-D4": 10.64, "B2GP-PLYP-D3(BJ)": 10.57, "CCSD(T)": 10.71}, "agreement": "They agree on its sign, and span 0.21 eV (2% of ωB97M-V's).", "of_which_eV": {"zero-point": -0.05, "spin–orbit": 0.0}}]}, {"parts": [{"species": "NiF", "name": "nickel monofluoride", "spins": {"NiF": "doublet", "NiF⁺": "triplet", "NiF⁻": "triplet"}, "in_ωB97M-V_eV": {"adiabatic ionisation energy": 9.22, "adiabatic electron affinity": 1.43}}, {"species": "Cl", "name": "chlorine atom", "spins": {"Cl": "doublet", "Cl⁺": "triplet", "Cl⁻": "singlet"}, "in_ωB97M-V_eV": {"adiabatic ionisation energy": 12.99, "adiabatic electron affinity": 3.59}}], "thresholds": [{"bond dissociation energy at 0 K": "NiFCl → NiF + Cl", "eV": {"ωB97M-V": 4.13, "PBE0-D3(BJ)": 4.28, "r²SCAN-D4": 4.52, "B2GP-PLYP-D3(BJ)": 3.72, "CCSD(T)": 4.2}, "agreement": "They agree on its sign, and span 0.80 eV (19% of ωB97M-V's).", "of_which_eV": {"zero-point": -0.04, "spin–orbit": -0.06}}, {"dissociative ionisation": "e⁻ + NiFCl → NiF⁺ + Cl + 2 e⁻", "eV": {"ωB97M-V": 13.35, "PBE0-D3(BJ)": 13.39, "r²SCAN-D4": 13.68, "B2GP-PLYP-D3(BJ)": 13.33, "CCSD(T)": 13.42}, "agreement": "They agree on its sign, and span 0.35 eV (3% of ωB97M-V's).", "of_which_eV": {"zero-point": -0.03, "spin–orbit": -0.04}, "dissociation_energy_of_NiFCl⁺_into_these_in_ωB97M-V_eV": 1.66}, {"dissociative ionisation": "e⁻ + NiFCl → NiF + Cl⁺ + 2 e⁻", "eV": {"ωB97M-V": 17.12, "PBE0-D3(BJ)": 17.26, "r²SCAN-D4": 17.55, "B2GP-PLYP-D3(BJ)": 16.61, "CCSD(T)": 17.1}, "agreement": "They agree on its sign, and span 0.94 eV (5% of ωB97M-V's).", "of_which_eV": {"zero-point": -0.04, "spin–orbit": -0.04}, "dissociation_energy_of_NiFCl⁺_into_these_in_ωB97M-V_eV": 5.42}, {"dissociative attachment": "e⁻ + NiFCl → NiF⁻ + Cl", "eV": {"ωB97M-V": 2.7, "PBE0-D3(BJ)": 2.76, "r²SCAN-D4": 2.88, "B2GP-PLYP-D3(BJ)": 2.76, "CCSD(T)": 2.79}, "agreement": "They agree on its sign, and span 0.18 eV (7% of ωB97M-V's).", "of_which_eV": {"zero-point": -0.05, "spin–orbit": -0.05}, "dissociation_energy_of_NiFCl⁻_into_these_in_ωB97M-V_eV": 5.29}, {"dissociative attachment": "e⁻ + NiFCl → NiF + Cl⁻", "eV": {"ωB97M-V": 0.54, "PBE0-D3(BJ)": 0.77, "r²SCAN-D4": 0.95, "B2GP-PLYP-D3(BJ)": 0.21, "CCSD(T)": 0.67}, "agreement": "They agree on its sign, and span 0.74 eV (137% of ωB97M-V's).", "of_which_eV": {"zero-point": -0.04, "spin–orbit": -0.02}, "dissociation_energy_of_NiFCl⁻_into_these_in_ωB97M-V_eV": 3.13}, {"ion pair": "e⁻ + NiFCl → NiF⁺ + Cl⁻ + e⁻", "eV": {"ωB97M-V": 9.77, "PBE0-D3(BJ)": 9.87, "r²SCAN-D4": 10.11, "B2GP-PLYP-D3(BJ)": 9.82, "CCSD(T)": 9.9}, "agreement": "They agree on its sign, and span 0.34 eV (3% of ωB97M-V's).", "of_which_eV": {"zero-point": -0.03, "spin–orbit": 0.0}}]}], "notes": ["In ωB97M-V the lowest dissociative ionisation here is e⁻ + NiFCl → NiF⁺ + Cl + 2 e⁻, at 13.35 eV. It's the lowest in the other methods too.", "In ωB97M-V the lowest dissociative attachment here is e⁻ + NiFCl → NiF + Cl⁻, at 0.54 eV. It's the lowest in the other methods too."]}, "structures": [{"species": "NiFCl", "spin": "triplet", "⟨S²⟩_in_ωB97M-V": 2.01, "spins_relaxed": ["singlet", "triplet"], "starts_relaxed": {"by the learned potential": 14, "by DFT": 11}, "in_ωB97X-D3(BJ)": {"parts": [{"part": "Ni", "count": 1, "Hirshfeld_charge_e": 0.49, "Hirshfeld_spin": 1.67}, {"part": "F", "count": 1, "distances_Å": {"Ni–F": 1.726}, "Hirshfeld_charge_e": -0.29, "Hirshfeld_spin": 0.16}, {"part": "Cl", "count": 1, "distances_Å": {"Ni–Cl": 2.054}, "Hirshfeld_charge_e": -0.2, "Hirshfeld_spin": 0.18}], "angles_degrees": {"Cl–Ni–F": [180]}, "zero_point_energy_eV": 0.081, "harmonic_wavenumbers_cm⁻¹": "86 88 423 714", "atoms_Å": "Ni 0.000 0.000 0.000; F -0.803 0.883 1.246; Cl 0.948 -1.056 -1.485"}}, {"species": "NiFCl⁺", "spin": "quartet", "⟨S²⟩_in_ωB97M-V": 3.76, "spins_relaxed": ["doublet", "quartet"], "electronic_energies_of_other_low_spins_over_this_one_eV": {"doublet": {"ωB97M-V": 0.14, "PBE0-D3(BJ)": 0.25, "r²SCAN-D4": 0.42, "B2GP-PLYP-D3(BJ)": 0.05, "note": "This is a mixture of spins (⟨S²⟩ is 1.76 in ωB97M-V), so the pure doublet's gap may differ much."}}, "starts_relaxed": {"by the learned potential": 40, "by DFT": 15}, "in_ωB97X-D3(BJ)": {"parts": [{"part": "Ni", "count": 1, "Hirshfeld_charge_e": 0.8, "Hirshfeld_spin": 1.83}, {"part": "F", "count": 1, "distances_Å": {"Ni–F": 1.667}, "Hirshfeld_charge_e": -0.15, "Hirshfeld_spin": 0.31}, {"part": "Cl", "count": 1, "distances_Å": {"Ni–Cl": 2.128}, "Hirshfeld_charge_e": 0.35, "Hirshfeld_spin": 0.86}], "angles_degrees": {"Cl–Ni–F": [179]}, "zero_point_energy_eV": 0.075, "harmonic_wavenumbers_cm⁻¹": "35 122 246 801", "atoms_Å": "Ni 0.000 0.000 0.000; F -0.783 0.855 1.198; Cl 0.986 -1.108 -1.526"}}, {"species": "NiFCl⁻", "spin": "doublet", "⟨S²⟩_in_ωB97M-V": 0.76, "spins_relaxed": ["doublet", "quartet"], "starts_relaxed": {"by the learned potential": 22, "by DFT": 8}, "in_ωB97X-D3(BJ)": {"parts": [{"part": "Ni", "count": 1, "Hirshfeld_charge_e": -0.09, "Hirshfeld_spin": 0.94}, {"part": "F", "count": 1, "distances_Å": {"Ni–F": 1.819}, "Hirshfeld_charge_e": -0.45, "Hirshfeld_spin": 0.03}, {"part": "Cl", "count": 1, "distances_Å": {"Ni–Cl": 2.15}, "Hirshfeld_charge_e": -0.46, "Hirshfeld_spin": 0.03}], "angles_degrees": {"Cl–Ni–F": [180]}, "zero_point_energy_eV": 0.067, "harmonic_wavenumbers_cm⁻¹": "86 122 327 546", "atoms_Å": "Ni 0.000 0.000 0.000; F -0.856 0.934 1.306; Cl 1.011 -1.104 -1.544"}}], "notes_on_the_results": {"doubts": ["The doublet of NiFCl⁺ lies too close to its quartet to be sure of its spin.", "In the reference determinant of B2GP-PLYP-D3(BJ), NiCl is a mixture of spins (⟨S²⟩ is 1.59, against 0.75 for a pure doublet), which makes B2GP-PLYP-D3(BJ) less sure.", "In ωB97M-V and B2GP-PLYP-D3(BJ), NiCl slid away from the electronic state that it started in.", "The methods disagree on the spin of NiCl⁻: the singlet is lower in B2GP-PLYP-D3(BJ), by up to 0.49 eV. The relaxed NiCl⁻ is taken as the triplet in every method.", "In r²SCAN-D4, NiF slid away from the electronic state that it started in.", "The methods disagree on the spin of NiF⁻: the singlet is lower in B2GP-PLYP-D3(BJ), by up to 0.20 eV. The relaxed NiF⁻ is taken as the triplet in every method.", "In ωB97M-V and CCSD(T), NiF⁻ slid away from the electronic state that it started in."]}, "run_times": ["search over shapes, conformers and spins, with the learned potential OrbMol-v2 (3 atoms): 11 s on 4 vCPUs (AMD EPYC).", "ωB97X-D3(BJ) relaxations of a neutral species, with its vibrations, and its single points in four functionals and with spin–orbit coupling, and its ions at that structure, its Hartree–Fock orbitals and its dipole in small fields, in PySCF, 5 runs (1 to 3 atoms): 14 to 629 s each on 4 vCPUs (AMD EPYC, Intel Xeon).", "CCSD(T) in a quadruple-zeta basis, in PySCF, 12 runs (2 to 3 atoms): 54 to 440 s each on 8 vCPUs (AMD EPYC, Intel Xeon).", "search over the ions' shapes, conformers and spins, with the learned potential OrbMol-v2 (3 atoms): 20 s on 4 vCPUs (AMD EPYC).", "ωB97X-D3(BJ) relaxations of a cation, with its vibrations, and its single points in four functionals and with spin–orbit coupling, in PySCF, 5 runs (1 to 3 atoms): 10 to 619 s each on 4 vCPUs (AMD EPYC, Intel Xeon).", "ωB97X-D3(BJ) relaxations of an anion, with its vibrations, and its single points in four functionals and with spin–orbit coupling, in PySCF, 5 runs (1 to 3 atoms): 13 to 487 s each on 4 vCPUs (AMD EPYC).", "CCSD(T) in a quadruple-zeta basis, in PySCF, 6 runs (1 atoms): 6 to 10 s each on 4 vCPUs (AMD EPYC)."]}